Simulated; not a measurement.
{"formula": "Ag3ZrF8", "space_group": "Pm-3m", "property": "plasma frequency and Fermi velocity", "method": {"name": "r²SCAN", "program": "The DFT code and BoltzTraP2 26.3.1", "known_error": "In our tests on 28 metals, its plasma frequencies missed the measured ones by 13% in the median and were mostly too high, most of all in the magnets Fe and FeSn, at 1.7 and 2.6 times the measured."}, "notes": ["BoltzTraP2 interpolated the bands from 140 irreducible k-points. The sums over the Fermi surface are at 300 K, without spin–orbit coupling. The plasma frequency is Drude's, unscreened. All electrons are taken to have one mean free path λ, which isn't calculated. Correlations that make electrons heavier are left out.", "These are the figures of the magnetic order that is given, and can change much with that order.", "The remaining notes are on the crystal's structure and ground state.", "Without a U, r²SCAN can turn an insulating oxide or halide with moments into a metal.", "r²SCAN can give a metal moments that are too large, or that the real one lacks, and can choose the wrong order."], "caution": "The crystal's structure or ground state is in some doubt; see the notes after the results.", "structure": {"cell": {"a": 5.447}, "sites": [["Ag", "3c", 0, 0.5, 0.5], ["Zr", "1a", 0, 0, 0], ["F", "8g", 0.2268, 0.2268, 0.2268]], "relaxed_in": "r²SCAN", "starting_structure": "a calculated one from the Alexandria database"}, "values": {"plasma_frequency_eV": 0.9, "rms_fermi_velocity_1e5_m_per_s": 0.79, "resistivity_times_mean_free_path_1e-16_ohm_m2": 51.9, "spin_polarisation_of_current_percent": -100}, "ground_state": {"method": "r²SCAN", "program": "dft", "energy_above_hull_meV_per_atom": 58, "magnetic_order": "ferromagnetic"}, "notes_on_the_results": {"notes": ["The mean plasma frequency is 0.01 eV for the majority spin and 0.90 eV for the minority spin, which add in squares. In these sums the two spins have 0.00 and 0.66 states per eV and atom. With one relaxation time, the current's spin polarisation is 100%, in favour of the minority spin.", "The remaining notes are on the crystal's structure and ground state.", "The Ag ions lie on a symmetry axis and, by a rough count from the net moment, may have their d level partly filled. Uniform strains that split it led to no clearly lower state, but no run started from a Jahn–Teller distortion that alternates from ion to ion. So r²SCAN could have missed a gap that needs such a distortion, or an order of the orbitals or charges.", "The ground state's Fermi level lies about 0.1 eV below a gap of about 3.2 eV, with 1 hole between them for every 12 atoms."]}, "run_times": {"this_property": ["r²SCAN single point with band energies, 5 runs (12 atoms, 9×9×9 k-mesh, spin-polarised): from 8 s (bands at 28 k-points) to 24 s (bands at 320 k-points) on 16 vCPUs (AMD EPYC), summing to 75 s.", "BoltzTraP2, band interpolation and Boltzmann transport, 3 runs (12 atoms): from 5 s (13 bands, 28 irreducible k-points) to 6 s (14 bands, 60 irreducible k-points) on 4 vCPUs (AMD EPYC), summing to 16 s.", "Together these used 21 vCPU-minutes."]}}